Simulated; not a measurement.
{"formula": "MoAl", "space_group": "Fd-3m", "property": "optical response and colour of a metal", "method": {"name": "r²SCAN", "program": "dft", "known_error": "In our tests on 21 metals, its reflectance near 633 nm missed the measured one by 4 percentage points in the median, but by 19 to 28 in copper, TiN and AuAl₂, and in an earlier test by 38 in VN."}, "notes": ["The spectrum is that of independent particles, without local fields or spin–orbit coupling. The free electrons' damping isn't calculated, but taken as 0.1 eV. The transitions between bands are smeared by 0.1 eV, and their lifetimes, which would smooth peaks and dips, are left out.", "A reflectance is a flat surface's at normal incidence, and the colour is that of its mirror reflection in daylight. They and ε are means over polarisations. The film is free-standing and has that mean ε, and the sunlight is AM1.5G. The sphere is far smaller than the wavelength, and a value for a range is a mean over photon energy. The dip is the lowest clear local minimum from 390 to 750 nm, and its place is only rough.", "The lowest plasmon is taken as the first energy at which ε₁ rises through zero with an ε₂ under 2, or under 5 if that zero is sharp. The strongest peak of energy loss can lie far higher. Over 8 eV ε₁ often grazes zero, so the plasmon can be many eV wide, and another zero could have counted. Its energy hasn't been tested against measurement."], "caution": "The crystal's structure or ground state is in some doubt; see the notes after the results.", "structure": {"origin_choice": 2, "cell": {"a": 6.199}, "sites": [["Mo", "8a", 0.125, 0.125, 0.125], ["Al", "8b", 0.375, 0.375, 0.375]], "relaxed_in": "r²SCAN", "starting_structure": "a calculated one from the Alexandria database"}, "values": {"unscreened_plasma_energy_of_free_electrons_eV": 3.55, "lowest_plasmon_eV": 19.78, "interband_onset_eV": null, "reflectance_percent": {"450 nm": 50, "550 nm": 47, "633 nm": 62, "650 nm": 63}, "permittivity_at_633_nm": {"ε1": -7.3, "ε2": 20}, "dip_in_reflectance": {"wavelength_nm": 520, "reflectance_percent": 44}, "interband_ε2": {"0.5 eV": 67, "0.75 eV": 64, "1 eV": 51, "1.25 eV": 50, "1.5 eV": 39, "2 eV": 18, "3 eV": 15, "5 eV": 13}, "plasmonic_quality_−ε1/ε2_at_633_nm": 0.37, "colour_CIELAB": {"L*": 76, "a*": 11, "b*": 2, "C*": 11}, "sunlight_absorbed_by_an_opaque_piece_percent": 40, "daylight_through_a_10_nm_film_percent": 29, "absorption_of_a_small_sphere_in_water_um2_per_um3": {"400 to 700 nm": 14, "700 to 1350 nm": 3.5}, "mean_interband_ε2_from_800_to_2500_nm": 54}, "ground_state": {"method": "r²SCAN", "program": "dft", "energy_above_hull_meV_per_atom": 82, "magnetic_order": "none"}, "notes_on_the_results": {"notes": ["The mean ε₁ first rises through zero at 0.44 eV, but with an ε₂ of 81 that is too damped to count as a plasmon. The lowest zero that is sharp, or has little loss, is the plasmon at 19.78 eV.", "Up to 8 eV, the mean ε₂ of the transitions between bands has local peaks of 18 at 2.7 eV and 16 at 5.8 eV. It is already over 1 at 0.3 eV, the lowest energy that is looked at, so no onset is given. A clear window, in which it stays under 1 just above the plasmon, is looked for only where the plasmon lies under 5 eV.", "Between 0.5 and 5 eV, a small sphere of it in water absorbs with its most prominent peak at 2.20 eV, where its cross-section for each volume is 17 μm² per μm³ and ε is −1.3 + 14i. By 5 eV that cross-section has risen further, to 34. The sphere's plasmon needs ε₁ near −3.5 and a small ε₂.", "The remaining notes are on the crystal's structure and ground state.", "Another structure of this formula, one from Alexandria in space group P4/nmm, lies 15 meV per atom below the crystal."]}, "run_times": {"this_property": ["r²SCAN single point with independent-particle optics (4 atoms, 1,024 k-points, 47 bands, k·p interpolation between the k-points): 26 s on 4 vCPUs (Intel Xeon)."]}}